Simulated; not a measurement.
{"formula": "C7H10Al3FNO12P3", "space_group": "P-1", "property": "refractive index and optical absorption", "method": {"name": "r²SCAN+rVV10 by independent particles, moved to HSE06's gap, without excitons, local fields, phonons or spin–orbit coupling", "program": "dft", "known_error": "In our tests on 54 crystals with direct gaps over 1.2 eV, it missed the refractive index measured below the gap by 3% on average, while Abbe numbers were about a quarter too high, and absorption near the edge was often only half the measured."}, "notes": ["Local fields, which are strong in a molecule or a molecular ion, would lower the index most along its bonds, and can halve the birefringence, though they hardly changed a carbonate's.", "Coordinates of k are in the reciprocal axes of the conventional cell.", "The remaining notes are on the crystal's structure and ground state.", "The gap in r²SCAN+rVV10 is typically 20 to 30% too narrow, by our tests."], "structure": {"cell": {"a": 9.127, "b": 9.265, "c": 9.326, "alpha": 77.93, "beta": 88.15, "gamma": 87.01}, "sites": [["N", "2i", 0.1557, 0.1174, 0.2872], ["H", "2i", 0.0147, 0.7273, 0.7645], ["H", "2i", 0.0354, 0.0973, 0.1074], ["H", "2i", 0.0495, 0.8417, 0.3757], ["H", "2i", 0.0679, 0.1418, 0.7755], ["H", "2i", 0.0656, 0.425, 0.4084], ["H", "2i", 0.095, 0.0186, 0.6566], ["H", "2i", 0.1834, 0.9656, 0.1517], ["H", "2i", 0.2819, 0.3293, 0.5671], ["H", "2i", 0.3294, 0.9665, 0.345], ["H", "2i", 0.4169, 0.0999, 0.5338], ["Al", "2i", 0.1645, 0.6328, 0.0703], ["Al", "2i", 0.3696, 0.6039, 0.6609], ["Al", "2i", 0.4375, 0.1312, 0.9062], ["C", "2i", 0.0111, 0.0802, 0.7083], ["C", "2i", 0.0818, 0.2433, 0.3018], ["C", "2i", 0.0924, 0.0235, 0.1965], ["C", "2i", 0.127, 0.3241, 0.3993], ["C", "2i", 0.248, 0.2721, 0.4848], ["C", "2i", 0.2761, 0.0675, 0.3658], ["C", "2i", 0.3238, 0.1431, 0.4667], ["P", "2i", 0.189, 0.3909, 0.8957], ["P", "2i", 0.3496, 0.8316, 0.8609], ["P", "2i", 0.3827, 0.6418, 0.321], ["O", "2i", 0.0231, 0.3726, 0.8946], ["O", "2i", 0.1951, 0.7818, 0.9244], ["O", "2i", 0.224, 0.4665, 0.0219], ["O", "2i", 0.2299, 0.4936, 0.7486], ["O", "2i", 0.2452, 0.6561, 0.2286], ["O", "2i", 0.2668, 0.2417, 0.9128], ["O", "2i", 0.3257, 0.6485, 0.4764], ["O", "2i", 0.3488, 0.9985, 0.8131], ["O", "2i", 0.3754, 0.7668, 0.7218], ["O", "2i", 0.46, 0.4904, 0.3219], ["O", "2i", 0.4623, 0.7653, 0.9767], ["O", "2i", 0.4871, 0.7647, 0.2691], ["F", "2i", 0.3957, 0.9993, 0.0807]], "relaxed_in": "r²SCAN+rVV10", "starting_structure": "a measured one from the Crystallography Open Database"}, "values": {"refractive_index_at_long_wavelengths": 1.58, "electronic_permittivity": 2.5, "refractive_index_at_589_nm": 1.6, "refractive_index_at_589_nm_by_polarisation": {"at 51° from c": 1.52, "at 45° from a": 1.63, "at 41° from c": 1.64}, "birefringence_at_long_wavelengths": 0.117, "birefringence_at_589_nm": 0.128, "abbe_number": 50, "onset_of_direct_absorption_at_1_per_μm_eV": 5.39, "onset_above_band_gap_eV": 0.21, "onset_of_direct_absorption_at_10_per_μm_eV": 5.75, "direct_absorption_at_589_nm_per_μm": 0, "efficiency_of_an_ideal_solar_cell_0.5_μm_thick_by_direct_absorption_percent": 0.0}, "ground_state": {"method": "r²SCAN+rVV10", "program": "dft", "energy_above_hull_meV_per_atom": 82, "magnetic_order": "none"}, "notes_on_the_results": {"notes": ["Every transition is moved up by 1.27 eV, which makes the least direct gap 5.20 eV, as in HSE06. That is also its band gap, to within 0.02 eV.", "The transition across r²SCAN+rVV10's least direct gap, at the zone-boundary point k = (0.5, 0.5, 0.5), is forbidden or nearly so: its Kane energy 2|p|²/m is under 0.01 eV. The first transition at that point whose mean Kane energy is 1 eV or more lies 1.07 eV higher.", "Some polarisation reaches 1 per μm at 5.21 eV, and at 6.08 eV all of them do, a spread of 0.87 eV. The first polarisation lies at 45° from a and the last at 50° from c, 83° apart. In between, the strongest absorption falls back to 0.39 per μm, at 5.35 eV.", "Up to 12 eV, the mean ε₂, smoothed by 0.1 eV, has peaks of 1.6 at 6.5 eV, 1.8 at 6.8 eV and 0.71 at 7.5 eV.", "The onsets share the error of HSE06's gap. In our tests on crystals other than halides to which it gave 4 to 6 eV, HSE06 missed 14 measured band gaps by 0.4 eV on average, nearly always too narrow, and 28 edges of absorption by as much, either way."]}, "run_times": {"this_property": ["HSE06 single point with band energies (74 atoms, 8 k-points, bands at 4 k-points): 40 s on 32 vCPUs (AMD EPYC).", "r²SCAN+rVV10 single point with independent-particle optics (74 atoms, 3×3×3 k-mesh, 329 bands, k·p interpolation between the k-points): 70 s on 16 vCPUs (AMD EPYC).", "r²SCAN+rVV10 single point with independent-particle optics (74 atoms, 3×3×3 k-mesh, 1 k-point for the optics, 113 empty bands): 53 s on 16 vCPUs (AMD EPYC).", "Together these used 54 vCPU-minutes."]}}